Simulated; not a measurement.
{"material": "amorphous SiO₂/largely crystalline HfO₂ with an oxide layer of 50% Al and 50% Tm", "family": "dipole layers between amorphous silica and largely crystalline hafnia", "design": {"dopant": "Tm", "codopant": "Al", "share": 50}, "added_cations_1e14_per_cm2": {"Al": 3.63, "Tm": 3.63}, "method": "Learned potentials made this structure. NEP89 quenched the two films, and PET-MAD relaxed them, and then, with every mass set to 25 u, melted the middle of the stack at 5000 K, held it at 3200 K for 4.5 ps, cooled it to 1400 K in 9 ps and then to 100 K, and relaxed it. r²SCAN in our DFT code at 500 eV (PAW, Γ point, dipole correction) then relaxed it for up to 12 steps, towards 0.12 eV/Å. Atoms tagged 0 stayed where the potentials put them, and those tagged 2 moved as one body. The undoped stacks' and crystalline oxides' values were calculated beforehand in our DFT code, with the same PAW files. A threshold shift is the vacuum step of a blank, which is the same stack with a layer of HfO₂, less this stack's. The learned potential is poor for open 4f shells, so it melted Lu in place of Tm, and only the DFT relaxation tells the two apart. There Tm is trivalent, with its 4f electrons held in the core, so their levels are left out of the gap.", "check_against_measurements": "This method missed its check: for six elements, differences between mean shifts were 0.32 V off, where 0.25 was allowed and predicting no change gives 0.44. That supports a large change's direction, and not its size. The other quantities are unchecked. Measured with Al alone, in other stacks: +40 mV for each 10¹⁴/cm² (Suarez-Segovia et al., IEEE Electron Device Letters), and +0.12 V for 0.56 nm of its oxide (Zheng et al., IEEE Transactions on Electron Devices, 2022). No measured shift was compared for Tm.", "limits": "There is no silicon channel, gate metal or fixed charge, and the layer was put at the interface by hand. The potentials have no explicit long-range electrostatics. PET-MAD's energies favour large dipoles more than r²SCAN's do, so it probably exaggerates differences between layers. The slab's free faces can set its gap. The melt's height is fixed by an assumed volume for each oxide, which the added thickness mostly repeats.", "note": "This is one small glass. Its step scatters from glass to glass by 0.6 to 1.2 V, depending on the layer, so only the mean of many is a prediction. A state's shares are as our DFT code divides it among the atoms, and another division would give other shares.", "caution": "Some of these results are doubtful; see the notes after them.", "zero_of_the_shifts": "The blank only adds HfO₂ to HfO₂, which should shift nothing, yet its vacuum step lies 0.26 ± 0.05 V from that of the stack with no layer, for an unknown cause. So the zero of these shifts is unsure by about that much, and those from the blank were mostly more negative than the measured ones. This layer's mean shift is negative from the blank and positive from the stack with no layer, so the calculation doesn't show which way it moves a threshold.", "threshold_shift_of_all_cells_V": {"mean": -0.088, "standard_error": 0.086, "cells": 127, "mean_from_the_stack_with_no_layer": 0.173}, "r2SCAN": {"vacuum_step_hafnia_less_silica_eV": 0.012, "slab_gap_eV": 3.876, "highest_filled_state_shares": {"O": 0.96, "Si": 0.0, "Hf": 0.04, "Tm": 0.0, "Al": 0.0}, "lowest_empty_state_shares": {"O": 0.57, "Si": 0.08, "Hf": 0.3, "Tm": 0.03, "Al": 0.02}, "threshold_shift_V": -1.715, "largest_force_left_eV_per_angstrom": 0.102, "dopants": {"Al": {"effective_coordination_number": 3.95, "oxygen_bond_angstrom": 1.759, "share_of_its_oxygens_on_Si": 0.36, "share_of_its_oxygens_on_Hf": 0.86}, "Tm": {"effective_coordination_number": 5.25, "oxygen_bond_angstrom": 2.219, "share_of_its_oxygens_on_Si": 0.39, "share_of_its_oxygens_on_Hf": 0.72}}, "Si_O_Si_bridges": 39, "oxygens_on_one_Si": 17, "O_O_bonds": 0}, "structure_from_the_learned_potentials": {"cell_angstrom": [10.5, 10.5, 29.0], "elements": "O O O O O Si Si Si Si O Si Si O O O O O O O O Si Si O O Si Si O O O O Si O O Si Si O O Si O O Si Si Si Si O Si O O O O O O Si Si O O O Si O O O O O Si O O O O O Si O O Hf O Hf Hf Hf Hf O O O O O O O O O O O Hf O O O O O O O O O O O O O O Hf Hf Hf O O O O O Hf Hf Hf O O O O O Hf Hf Hf Hf Hf Hf O Hf O Hf Hf O O O O O Hf Hf O O Hf O O O Tm O Al O O Al O Tm Tm Al Tm O O O O O O O Al O", "tags": "01101001111001001110010101100011110000111111101110000111000000000011100122111121112121122122212112121221121221212121121212212222112211112122211211111111111111111111", "positions_angstrom": [[1.5, 6.109, 8.767], [9.529, 5.23, 11.803], [8.732, 1.298, 12.426], [9.453, 1.032, 5.44], [1.347, 9.312, 14.056], [4.208, 8.184, 6.446], [9.647, 2.476, 6.235], [9.572, 6.868, 11.66], [0.035, 8.351, 14.282], [3.762, 9.361, 11.083], [6.89, 4.021, 9.563], [3.072, 6.487, 8.634], [7.533, 4.379, 8.137], [9.774, 5.022, 9.267], [8.498, 3.562, 5.822], [2.8, 2.696, 7.76], [2.202, 1.693, 9.997], [0.2, 2.993, 10.9], [3.592, 6.578, 15.721], [9.347, 2.106, 7.798], [7.524, 4.675, 6.55], [9.656, 4.134, 10.617], [7.769, 8.031, 7.879], [1.396, 1.035, 12.363], [6.704, 9.218, 7.909], [10.499, 6.468, 8.992], [6.768, 5.828, 12.961], [3.265, 4.152, 5.675], [8.193, 6.123, 6.166], [9.105, 8.671, 5.639], [1.629, 2.32, 11.383], [6.398, 1.384, 18.295], [9.204, 0.673, 9.937], [7.463, 2.156, 15.115], [9.963, 10.041, 5.952], [0.976, 9.902, 5.432], [5.645, 8.907, 6.724], [2.952, 1.328, 8.624], [6.736, 0.93, 10.549], [3.96, 8.525, 14.075], [6.752, 6.516, 11.515], [4.677, 8.273, 10.404], [8.202, 1.407, 10.977], [3.045, 5.174, 16.44], [10.41, 7.324, 10.36], [2.338, 2.895, 6.203], [8.087, 7.392, 11.345], [3.813, 6.914, 10.007], [5.541, 7.57, 11.681], [3.351, 7.867, 7.799], [0.69, 3.065, 6.071], [9.98, 10.101, 7.574], [4.397, 5.188, 6.313], [5.239, 1.5, 10.208], [5.804, 8.819, 9.302], [6.632, 5.397, 10.352], [5.934, 4.643, 6.11], [2.359, 10.478, 6.048], [3.961, 5.355, 7.882], [3.424, 9.337, 5.626], [2.252, 0.192, 7.68], [2.692, 1.472, 5.453], [4.458, 0.77, 8.888], [8.807, 7.499, 6.772], [10.143, 7.243, 7.635], [4.354, 6.725, 5.699], [10.168, 7.481, 12.996], [8.188, 3.222, 10.444], [5.655, 3.022, 9.628], [9.003, 0.622, 8.356], [7.481, 0.161, 7.926], [9.381, 9.422, 14.672], [4.031, 5.015, 23.139], [5.181, 3.264, 23.564], [8.092, 8.446, 19.388], [7.751, 9.394, 16.049], [0.041, 6.766, 17.516], [5.253, 7.001, 14.292], [10.431, 3.274, 23.568], [9.297, 10.15, 19.668], [9.248, 5.269, 16.769], [1.647, 3.354, 19.883], [2.739, 3.272, 23.514], [3.938, 2.019, 17.663], [5.502, 5.016, 21.75], [6.891, 3.263, 19.95], [9.417, 6.646, 19.17], [5.5, 8.517, 21.747], [10.428, 10.273, 23.562], [2.776, 1.635, 16.046], [7.986, 10.271, 23.513], [8.028, 8.521, 21.556], [5.502, 1.519, 21.745], [4.087, 10.005, 19.029], [2.736, 10.269, 23.51], [6.652, 8.134, 15.023], [6.364, 5.439, 15.333], [2.78, 1.524, 21.555], [9.2, 3.251, 18.915], [2.778, 8.523, 21.55], [9.292, 8.498, 17.394], [5.178, 10.268, 23.56], [5.176, 6.766, 23.562], [7.061, 0.606, 15.373], [2.544, 8.452, 15.564], [1.366, 10.274, 22.037], [2.734, 1.728, 19.392], [8.029, 5.02, 21.558], [10.427, 6.77, 23.564], [4.011, 6.827, 19.293], [7.984, 6.774, 23.513], [3.076, 10.198, 16.139], [6.62, 3.268, 22.038], [5.518, 3.269, 18.343], [1.37, 3.274, 22.039], [1.651, 10.317, 19.873], [7.025, 6.811, 19.979], [8.031, 1.523, 21.557], [6.824, 10.137, 20.006], [7.988, 3.271, 23.515], [2.913, 5.141, 19.439], [4.029, 8.517, 23.136], [9.279, 8.521, 23.141], [8.173, 5.01, 19.501], [6.616, 6.768, 22.038], [9.282, 5.02, 23.142], [2.735, 6.773, 23.506], [4.034, 1.517, 23.138], [6.77, 4.995, 18.082], [8.19, 1.456, 19.346], [6.617, 10.269, 22.038], [0.25, 8.523, 21.751], [1.735, 5.473, 17.427], [4.17, 3.384, 19.784], [0.594, 7.397, 15.476], [4.081, 4.682, 17.569], [9.283, 1.523, 23.142], [2.873, 8.402, 19.446], [0.252, 1.526, 21.751], [2.78, 5.018, 21.553], [1.365, 6.772, 22.035], [7.193, 3.132, 16.422], [9.109, 0.953, 17.496], [0.25, 5.022, 21.749], [0.277, 10.192, 18.184], [1.368, 1.591, 17.844], [3.299, 3.534, 13.693], [4.421, 1.495, 11.56], [9.067, 2.323, 14.95], [5.731, 10.28, 18.637], [3.615, 1.847, 14.218], [10.265, 0.879, 13.841], [3.387, 0.064, 12.748], [6.156, 4.43, 13.871], [10.08, 2.719, 16.888], [1.543, 6.718, 19.903], [0.919, 1.707, 15.382], [6.753, 9.075, 17.784], [2.682, 3.983, 15.392], [1.657, 8.353, 17.672], [6.681, 2.826, 13.865], [4.49, 4.832, 13.581], [7.517, 4.894, 16.512], [2.36, 3.476, 12.223]]}, "structure_after_r2SCAN": {"cell_angstrom": [10.5, 10.5, 29.0], "elements": "O O O O O Si Si Si Si O Si Si O O O O O O O O Si Si O O Si Si O O O O Si O O Si Si O O Si O O Si Si Si Si O Si O O O O O O Si Si O O O Si O O O O O Si O O O O O Si O O Hf O Hf Hf Hf Hf O O O O O O O O O O O Hf O O O O O O O O O O O O O O Hf Hf Hf O O O O O Hf Hf Hf O O O O O Hf Hf Hf Hf Hf Hf O Hf O Hf Hf O O O O O Hf Hf O O Hf O O O Tm O Al O O Al O Tm Tm Al Tm O O O O O O O Al O", "tags": "01101001111001001110010101100011110000111111101110000111000000000011100122111121112121122122212112121221121221212121121212212222112211112122211211111111111111111111", "positions_angstrom": [[1.5, 6.109, 8.767], [9.52, 5.258, 11.777], [8.721, 1.332, 12.412], [9.453, 1.032, 5.44], [1.37, 9.349, 13.97], [4.208, 8.184, 6.446], [9.647, 2.476, 6.235], [9.558, 6.898, 11.624], [0.06, 8.399, 14.219], [3.769, 9.382, 11.073], [6.874, 4.033, 9.559], [3.072, 6.487, 8.634], [7.533, 4.379, 8.137], [9.768, 5.032, 9.249], [8.498, 3.562, 5.822], [2.8, 2.696, 7.76], [2.175, 1.703, 9.971], [0.188, 3.013, 10.878], [3.608, 6.619, 15.651], [9.347, 2.106, 7.798], [7.524, 4.675, 6.55], [9.645, 4.151, 10.604], [7.769, 8.031, 7.879], [1.398, 1.087, 12.342], [6.704, 9.218, 7.909], [10.501, 6.472, 8.989], [6.829, 5.844, 12.918], [3.265, 4.152, 5.675], [8.193, 6.123, 6.166], [9.105, 8.671, 5.639], [1.632, 2.356, 11.355], [6.449, 1.432, 18.236], [9.189, 0.686, 9.936], [7.48, 2.22, 15.07], [9.963, 10.041, 5.952], [0.976, 9.902, 5.432], [5.645, 8.907, 6.724], [2.952, 1.328, 8.624], [6.726, 0.944, 10.543], [3.976, 8.57, 14.023], [6.758, 6.532, 11.481], [4.673, 8.284, 10.402], [8.186, 1.431, 10.971], [3.07, 5.219, 16.371], [10.42, 7.348, 10.338], [2.338, 2.895, 6.203], [8.079, 7.421, 11.272], [3.81, 6.92, 10.005], [5.537, 7.572, 11.676], [3.351, 7.867, 7.799], [0.69, 3.065, 6.071], [9.98, 10.101, 7.574], [4.397, 5.188, 6.313], [5.23, 1.511, 10.204], [5.806, 8.812, 9.297], [6.611, 5.426, 10.309], [5.934, 4.643, 6.11], [2.359, 10.478, 6.048], [3.961, 5.355, 7.882], [3.424, 9.337, 5.626], [2.252, 0.192, 7.68], [2.692, 1.472, 5.453], [4.458, 0.77, 8.888], [8.807, 7.499, 6.772], [10.143, 7.243, 7.635], [4.354, 6.725, 5.699], [10.146, 7.525, 12.95], [8.174, 3.243, 10.436], [5.644, 3.031, 9.616], [9.003, 0.622, 8.356], [7.481, 0.161, 7.926], [9.412, 9.469, 14.62], [4.097, 5.07, 23.069], [5.247, 3.319, 23.494], [8.132, 8.503, 19.327], [7.784, 9.434, 15.991], [0.067, 6.81, 17.452], [5.276, 7.051, 14.218], [10.497, 3.329, 23.498], [9.344, 10.208, 19.592], [9.265, 5.325, 16.683], [1.697, 3.413, 19.804], [2.805, 3.327, 23.444], [4.0, 2.048, 17.59], [5.568, 5.07, 21.68], [6.942, 3.322, 19.874], [9.455, 6.699, 19.093], [5.567, 8.572, 21.677], [10.494, 10.328, 23.492], [2.81, 1.71, 15.996], [8.052, 10.326, 23.443], [8.094, 8.576, 21.486], [5.568, 1.573, 21.675], [4.138, 10.03, 18.926], [2.802, 10.324, 23.44], [6.674, 8.192, 14.948], [6.359, 5.494, 15.281], [2.846, 1.579, 21.485], [9.241, 3.321, 18.843], [2.845, 8.577, 21.48], [9.336, 8.559, 17.314], [5.244, 10.322, 23.49], [5.242, 6.82, 23.492], [7.117, 0.659, 15.323], [2.559, 8.486, 15.52], [1.433, 10.328, 21.967], [2.786, 1.792, 19.325], [8.096, 5.074, 21.488], [10.493, 6.825, 23.494], [4.057, 6.876, 19.208], [8.051, 6.829, 23.443], [3.066, 10.268, 15.994], [6.686, 3.323, 21.968], [5.568, 3.315, 18.268], [1.436, 3.329, 21.969], [1.707, 10.376, 19.792], [7.072, 6.873, 19.904], [8.097, 1.578, 21.487], [6.867, 10.184, 19.932], [8.054, 3.326, 23.444], [2.964, 5.192, 19.376], [4.095, 8.572, 23.066], [9.345, 8.575, 23.071], [8.197, 5.073, 19.437], [6.682, 6.822, 21.968], [9.348, 5.075, 23.072], [2.801, 6.827, 23.436], [4.1, 1.572, 23.068], [6.794, 5.058, 18.019], [8.241, 1.518, 19.278], [6.684, 10.324, 21.968], [0.317, 8.577, 21.681], [1.746, 5.508, 17.332], [4.223, 3.429, 19.714], [0.618, 7.44, 15.402], [4.102, 4.717, 17.493], [9.349, 1.578, 23.072], [2.927, 8.449, 19.38], [0.318, 1.581, 21.681], [2.846, 5.072, 21.483], [1.431, 6.826, 21.964], [7.158, 3.196, 16.364], [9.17, 1.045, 17.429], [0.317, 5.076, 21.679], [0.325, 10.255, 18.105], [1.43, 1.663, 17.766], [3.322, 3.584, 13.62], [4.387, 1.51, 11.533], [9.08, 2.423, 14.914], [5.781, 10.33, 18.565], [3.635, 1.902, 14.148], [10.275, 0.937, 13.824], [3.366, 0.068, 12.785], [6.166, 4.473, 13.829], [10.138, 2.826, 16.834], [1.592, 6.768, 19.815], [0.952, 1.784, 15.321], [6.791, 9.127, 17.712], [2.714, 4.034, 15.314], [1.704, 8.408, 17.582], [6.692, 2.869, 13.812], [4.513, 4.877, 13.488], [7.526, 4.956, 16.451], [2.366, 3.531, 12.159]]}, "notes_on_the_results": {"known_limit": "Where our DFT code holds a lanthanide's 4f shell in the core, it uses pslibrary's PAW files with an added f projector. That projector was set by agreement with VASP, so a repeat in VASP isn't wholly independent. "}, "run_times": ["melt and quench of 2 cells with the learned potential PET-MAD, 64 runs (164 atoms): 3,037 to 5,929 s each on 4 vCPUs (AMD EPYC, Intel Xeon).", "r²SCAN relaxation in our DFT code, 127 runs (164 atoms): 94 to 840 s each on 16 vCPUs (AMD EPYC, Intel Xeon).", "HSE06 single point in our DFT code, 4 runs (164 atoms): 530 to 1,198 s each on 16 vCPUs (AMD EPYC, Intel Xeon)."]}